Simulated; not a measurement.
{"formula": "Na3TeO3F3", "space_group": "R3", "property": "refractive index and optical absorption", "method": {"name": "r²SCAN by independent particles, moved to HSE06's gap, without excitons, local fields, phonons or spin–orbit coupling", "program": "dft", "known_error": "In our tests on 54 crystals with direct gaps over 1.2 eV, it missed the refractive index measured below the gap by 3% on average, while Abbe numbers were about a quarter too high, and absorption near the edge was often only half the measured."}, "notes": ["If p, d or f levels of Te form a band edge, spin–orbit coupling mixes them, which can brighten a weak or forbidden transition, though not one that parity forbids, and can shrink the spread between polarisations.", "The remaining notes are on the crystal's structure and ground state.", "The gap in r²SCAN is typically 20 to 30% too narrow, by our tests."], "values": {"refractive_index_at_long_wavelengths": 1.56, "electronic_permittivity": 2.43, "refractive_index_at_589_nm": 1.58, "refractive_index_at_589_nm_by_polarisation": {"across c": 1.59, "along c": 1.56}, "birefringence_at_long_wavelengths": 0.025, "birefringence_at_589_nm": 0.026, "abbe_number": 41, "onset_of_direct_absorption_at_1_per_μm_eV": 4.63, "onset_above_band_gap_eV": 0.07, "onset_of_direct_absorption_at_10_per_μm_eV": 5.42, "direct_absorption_at_589_nm_per_μm": 0, "efficiency_of_an_ideal_solar_cell_0.5_μm_thick_by_direct_absorption_percent": 0.0}, "structure": {"cell": {"a": 5.659, "c": 14.388}, "sites": [["Na", "3a", 0, 0, 0], ["Na", "3a", 0, 0, 0.2081], ["Na", "3a", 0, 0, 0.4864], ["Te", "3a", 0, 0, 0.7209], ["O", "9b", 0.0191, 0.3978, 0.4399], ["F", "9b", 0.0943, 0.6983, 0.2886]], "relaxed_in": "r²SCAN", "starting_structure": "a calculated one from the Open Quantum Materials Database"}, "ground_state": {"method": "r²SCAN", "program": "dft", "energy_above_hull_meV_per_atom": 38, "magnetic_order": "none"}, "notes_on_the_results": {"notes": ["Every transition is moved up by 1.17 eV, which makes the least direct gap 4.59 eV, as in HSE06. The band gap in HSE06 is 4.55 eV, and without phonons nothing is absorbed between the two.", "The transition across r²SCAN's least direct gap, at Γ, is weak: its Kane energy 2|p|²/m is 0.69 eV, as a mean over polarisations (1.0 across c and 0.00 along c). That is summed over the 2 transitions within about 0.03 eV of the lowest. The first transition at that point whose mean Kane energy is 1 eV or more lies 0.63 eV higher.", "Some polarisation reaches 1 per μm at 4.61 eV, and at 5.35 eV all of them do, a spread of 0.74 eV. By axis, it is first reached at 4.61 eV across c and 5.35 eV along c.", "Up to 12 eV, the mean ε₂, smoothed by 0.1 eV, has peaks of 1.9 at 6.3 eV, 0.81 at 7.7 eV, 1.6 at 9.4 eV and 5.2 at 10.7 eV.", "The onsets share the error of HSE06's gap. In our tests on crystals other than halides to which it gave 4 to 6 eV, HSE06 missed 14 measured band gaps by 0.4 eV on average, nearly always too narrow, and 28 edges of absorption by as much, either way."]}, "run_times": {"this_property": ["HSE06 single point with band energies (10 atoms, 50 k-points, bands at 3 k-points): 18 s on 16 vCPUs (Intel Xeon).", "r²SCAN single point with independent-particle optics (10 atoms, 5×5×5 k-mesh, 71 bands, k·p interpolation between the k-points): 31 s on 4 vCPUs (Intel Xeon).", "r²SCAN single point with independent-particle optics (10 atoms, 5×5×5 k-mesh, 1 k-point for the optics, 17 empty bands): 16 s on 4 vCPUs (Intel Xeon).", "Together these used 7.9 vCPU-minutes."]}}